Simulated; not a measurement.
{"film": "Rh", "face": "Rh(100)", "precursor": "[RhCl(PF3)2]2", "co_reactants": ["N2H4"], "about": "A calculated cycle of thermal atomic layer deposition (ALD), in growth on one face of the film itself, so it says nothing of nucleation on another material. Its values are calculated, and use a measurement only where they say so. The precursor and the process may never have been tried, and volatility wasn't calculated. * marks an adsorbed species, (g) a gas and (s) a solid. Formulas show which atoms are joined, and no multiple bonds.", "caveat": "In rev-vdW-DF2's tests of this slab with Cl, CO and an adatom, a finer k-mesh than the energies' moved an energy of adsorption by up to 0.01 eV (0.6%), a wider cell (where the site was the same) by 0.007 eV (0.4%), and more held layers by 0.02 eV (1.1%), where the percentages are of those energies' mean size.", "series": ["Thermal ALD on Rh(100) with N2H4, in which the metal's precursor changes", "Thermal ALD on Rh(100) from [RhCl(PF3)2]2, in which the co-reactant changes", "Thermal ALD from [RhCl(PF3)2]2 and N2H4, in which the film or its face changes"], "conditions": "[RhCl(PF3)2]2 at 10 Pa for 2 s, then N2H4 at 100 Pa for 10 s, each followed by 5 s in vacuum. Single RhCl(PF3)2 units are in equilibrium with larger molecules, which are taken to land as such units with no barrier.", "method": {"slab": "The slab was cut from the crystal at rev-vdW-DF2's lattice (a = 3.811 Å), and is 7.6 Å thick, with its lowest 60% of atoms held. In rev-vdW-DF2 its surface energy is 14% above that of the lowest face that was tried, (111).", "dft": "Plane-wave PAW DFT in our DFT code. Each adsorbed fragment and each step was calculated alone on a slab about 11 to 14 Å wide. Learned potentials proposed poses and paths, and rev-vdW-DF2 gave the structures and the adsorbates' harmonic vibrations. r²SCAN+rVV10, optB88-vdW and RPBE are single points on those. optB88-vdW is close kin to rev-vdW-DF2, so their agreement shows little. RPBE has no dispersion, and can leave a molecule unbound on those structures, which acts as a false barrier to its landing, so its kinetics means little for bulky precursors.", "network": "The steps were listed by rule: the loss of each ligand, the scissions of small fragments, chosen transfers of H and of ligands, and the ways to volatile products. A step outside that list may be faster. A metal complex or silane that any of our cycles doses is taken only in the pose in which it lands, even where a step makes it on the face. Some have a form that is lower by 0.2 to about 2 eV, so such a step can be far too slow.", "rates": "Harmonic transition-state theory, on the adsorbates' own modes less a saddle's lowest, with those under 50 cm⁻¹ raised to that, and ideal gases with their full entropy. There's no tunnelling, and equivalent paths count once. Diffusion and a molecule's landing in its adsorbed state are assumed to have no barrier. An atom joins or leaves a solid, with no barrier, as a bare adatom. On a flat face a lone one usually lies well above the solid, so the last ligand may leave more easily at a real step or island. A metal atom can also do so with one of the face's O, as at a kink, and in a further run with one halogen. Either can give etching, which may or may not be real. Where DFT's layers of a compound film's own elements, or of Al or Zn, gather into islands, atoms also pass straight between those and the solids, which can speed etching as well as growth, though a step's values are a lone adatom's. Other atoms first have to leave theirs.", "simulation": "Our own mean-field rate equations, with 15 sites a nm² and nothing fitted to measurements, ran from the clean face for up to 100 cycles. Residues can go on building up for thousands, so even a growth that isn't marked as still changing may later fall, or stop. By-products never return, one with a metal, Si or B but no C or H leaves no faster than its vapour pressure in that functional allows (where it isn't also a reactant, and the calculated solids and 100 Pa of O2 can make it up; RPBE's is often many powers of ten above the others', and can give false etching), and the face keeps its structure. In a cycle, residues stay on top and block the face, and a solid that their chemical potentials favour is only noted. The precursor was also run by itself, on the steps that all its cycles on this face share, and once more with its metal's carbides, nitrides, oxides and phosphides free to grow and one atomic layer of the film within reach. Any carbon of its own can also become graphite, with no barrier, in a third such run, and in no other. In those three its own O, and its N except on a nitride, are crowded as its other fragments are. No other solid has a surface of its own, so the model can miss the growth of an oxide that ends a real window. The cycles ended sooner only where they repeated exactly, or were very slow to integrate. Any others are marked as still changing if their deposit varied by over 5% plus 0.005 atoms a nm² in the last 30, unless they swing. A swing's mean can depend on the time steps. Bare foreign adatoms that are under 1e-20 a site name no solid, unless the face also holds islands of them, or bare carbon chains. A gas whose solids weren't calculated is assumed to have another halide's vapour pressure: RhCl3 takes RhI3's. In rev-vdW-DF2 at 300 °C, 37 pairs of one metal's like chlorides, bromides and iodides, of which at least one was under 100 Pa, differed by a mean 0.8 powers of ten (6% of the free energy of vaporisation), and Mo's and Rh's fluorides by up to 4.", "crowding": "A fragment's binding weakens as in DFT's layers of it, or of one with the same two or more atoms other than H, and steeply beyond the densest, which a small cell can make too sharp for a large ligand. Any other, and NH3, is raised by the layer's spreading pressure times its van der Waals footprint, and if it's volatile by at most its binding. Any attraction in DFT's layers is left out, unless single atoms gather into islands. A gas with a calculated vapour pressure counts as volatile above 1e-4 Pa, a sharp switch that can itself start or stop the growth. Only this cycle's own layers lend their curves, so another cycle on this face may crowd the same fragment differently. A molecule that may lie on top of the layer takes almost no room, so one that evaporates slowly can pile up past a layer. A metal complex's saddle is raised as its reactants are, and any other by the mean of its two sides. There are no hydrogen bonds between unlike species, so NH3 and H2O are hindered too much. In 5678 of our rev-vdW-DF2 calculations of a fragment or a saddle in a layer of another, made after this rule was chosen, the mean rise was 0.52 eV, and 0.80 eV by this rule, whose mean error was 0.50 eV (77% of the rises' mean size). 40% of those layers were of O, CO, Cl or F, and 75% on pure metals. A full layer can jam, since a step's products need their whole size in it, which can give a false lack of growth. Growth can be very sensitive to those sizes: making one residue 7% smaller cut one cycle's a hundredfold, and giving fragments that differ only in H their own sizes, in place of one, moved some onsets by over 200 K, in several functionals alike. The model also assumes that H crowds only H, that bare metal atoms crowd only each other, that a co-reactant's own O, N, halogen, Si, B, Al or Zn species crowd only each other (but for O beside a halide or oxide precursor), and that all the rest crowd each other. In DFT's layers those groups do crowd each other. The assumption stands in for a real layer's defects and for reactions on top of it, so the groups' amounts can add up to more than a real face holds. One further run has a single group."}, "checks_against_measurements": ["This model missed our pass mark against published processes (70% of each outcome right, and temperatures within 50 K, better than guessing their median and 75% in order). So did an earlier version, whose cases guided its changes. It ran at its own doses, on flat faces, and is fitted to no case, but wasn't built blind to any. Growth counted, self-limited or not, at any temperature that the paper tried, unless one foreign solid stayed favoured. The figures are rev-vdW-DF2's. Its new cases are too few for a pass. Of 6 processes that grew the metal, it grew it in 3, but all of those are just old cases with one more dose. In 6 that grew an oxide or a nitride, it grew no metal, but nothing else either. For 7 precursors, its temperatures of decomposition were a mean 219 K from the published ones (42% of the absolute temperature; +162 K with its sign), or 120 K (23%; +40 K) if their carbon can become graphite, against 85 K for guessing their median. Many of the published ones are only upper bounds, and one is disputed. On the old cases, which are no test of the changes, it grew the metal in 19 of the 24 that did (RPBE in 4, and rev-vdW-DF2 in 2 if every adsorbate crowds every other), and wrongly in 3 of the 11 that didn't. It was off by 78 K (16%; +58 K) in 18 lowest reported temperatures of growth, against 47 K for guessing, and by 267 K (50%; +255 K) in 8 of decomposition, or 126 K (24%; +37 K) with graphite, against 86 K. Temperatures outside 50 to 650 °C count as those ends, and without graphite 9 of the 15 precursors didn't decompose below 650 °C. Most of the processes that grew the metal burn the ligands of Ru, Rh or Ir, and none confirms the model's growth from a chloride, or of a silicide or an aluminide.", "The model also missed our pass mark on published processes for Co, Cu, Ni, Pt, W and four nitrides, with no silicide or aluminide among them. They were listed beforehand, but the model was then changed after runs on closely related cycles, and a few weren't calculated. In rev-vdW-DF2 it grew the metal in 13 of 15 that did (7 if every adsorbate crowds every other, and 4 in RPBE), though two of those were only a Cu precursor's own decomposition. The count stayed at 13 until more of nitrogen's steps were added, which made it 14, but that came after these results had been seen, so the gain is no test. It grew the metal in just 2 of 12 more that had been set aside as poorer tests. It grew a conducting nitride in 2 of 10 that did, and only from 450 °C. Of 28 that gave an oxide, another nitride or nothing, it wrongly grew the conductor in 11 (4 with that crowding), and nothing in 14. With O₂ or O₃ as the only co-reactant, all 12 processes of Co, Cu, Ni and W really gave oxides, but it gave the metal in 7. It was off by a mean 122 K (23% of the absolute temperature; +89 K with its sign) in 11 lowest reported temperatures of growth, most of all on the nitrides, against 79 K for guessing their median. In 11 temperatures of decomposition, many only bounds and none on Cu or Ni, it was off by 264 K (51%; +264 K), or 135 K (26%; +84 K) with graphite, against 66 K. Those figures count as 650 °C the 2 that didn't grow below that, and the 7 that didn't decompose (1 with graphite).", "Against the tabulated enthalpies of 26 whole reactions of 12 precursors (halides, carbonyls and RuO₄), for each molecule of precursor, the mean absolute error was 1.57 eV (47% of the mean size) in rev-vdW-DF2, 1.59 (47%) in r²SCAN+rVV10, 1.94 (57%) in optB88-vdW and 1.76 (52%) in RPBE. Every one was too far uphill in every method, so the methods' spread doesn't show this error. VASP repeated three of them in all but RPBE, and was a further 0.05 to 0.36 eV uphill (2% to 13% of the error). In rev-vdW-DF2, 93 differences between them of over 0.3 eV (5.1 on average) were 15% off, and 95% had the right sign. So rev-vdW-DF2 missed our pass mark (0.5 eV and 15%). For 3 that burn two precursors' ligands, the mean absolute error was 5.53 eV (8.9% of the mean size) in rev-vdW-DF2, 4.46 (7.1%) in r²SCAN+rVV10, 5.67 (9.1%) in optB88-vdW and 4.88 (7.8%) in RPBE. So rev-vdW-DF2 missed our pass mark (the same).", "Against 15 barriers of small molecules on Ru, Rh, Ir and NiAl, derived from measurements (three are those of functionals that match molecular beams, one of them RPBE), the mean absolute error was 0.41 eV (46% of the mean size) in rev-vdW-DF2, 0.50 (55%) in r²SCAN+rVV10, 0.35 (39%) in optB88-vdW and 0.16 (18%) in RPBE. On average rev-vdW-DF2 put the 7 from the gas 0.56 eV (77%) too low, the 5 splittings on the surface 0.29 eV (31%) too low and the 3 recombinations 0.28 eV (22%) too high. In rev-vdW-DF2, 29 differences between them of over 0.2 eV (0.87 on average) were 58% off, and 86% had the right sign. So rev-vdW-DF2 missed our pass mark (0.2 eV and 25%, with differences under 50% off and 85% right in sign). RPBE met it. Trends between faces are barely tested. No measured case had a halogen, a precursor or a large ligand, or was on Mo or a silicide.", "Against 9 binding energies of H, O and small molecules on Ru, Rh and Ir, derived from measurements, the mean absolute error was 0.33 eV (29% of the mean size) in rev-vdW-DF2, 0.49 (43%) in r²SCAN+rVV10, 0.33 (29%) in optB88-vdW and 0.29 (25%) in RPBE. In rev-vdW-DF2, all of them were too strong. RPBE's error is mostly that of NH₃ and two alkanes, which it binds too weakly or not at all. In rev-vdW-DF2, 7 differences between them of over 0.2 eV (0.61 on average) were 25% off, and 100% had the right sign. So rev-vdW-DF2 missed our pass mark (0.2 eV and 25%, with differences under 50% off and 85% right in sign). Trends between faces are barely tested. No measured case had a halogen, a precursor or a large ligand, or was on Mo or a compound."], "this_network": {"fragments": 33, "steps": {"with a saddle": 35, "with no saddle on their lowest proposed path": 2, "with an estimated top": 1, "dropped, since a fragment of theirs falls apart by itself": 4, "left out for want of a value": 1}, "layers": 9, "left_out": ["NH3* + Cl* → NH2* + HCl*"]}, "how_steps_are_given": "Each functional's list is the reaction energy and the barrier (electronic, in eV), and log10 of the rate constant per second at 200, 300 and 400 °C. All are for the bare face, and count from reactants that lie apart, so crowding changes them. A rate is the constant times each reactant's coverage, and a landing's is for one site at its dose's pressure. The bonds and the prefactor are rev-vdW-DF2's, and the prefactor goes with the electronic barrier at 300 °C. The lists of fastest steps rank only scissions, chosen transfers and desorption, and not additions or most other reverse steps, which may be faster.", "cycle": {"simulation": "rev-vdW-DF2's at 200 °C", "outcome": "self-limited growth", "its last cycle's balance for each Rh atom, to two figures, without traces but with side reactions, which an endless supply of gas can make huge": "0.48 [RhCl(PF3)2]2(g) + 3400 N2H4(g) → Rh(s) + 2 PF3(g) + 6800 H2(g) + 3400 N2(g) + HCl(g) + 0.67 NH3(g)", "route": "One closed route along that cycle's net flows, for one unit of Rh. Others run beside it, so its net reaction needn't be the balance.", "net": {"reaction": "1/2 [RhCl(PF3)2]2(g) + 1/4 N2H4(g) → Rh(s) + 2 PF3(g) + 1/4 N2(g) + HCl(g)", "electronic energy, and free energy at 200, 300 and 400 °C with each gas at 1 bar, in eV": {"rev-vdW-DF2": [1.0, -1.11, -1.49, -1.87], "r²SCAN+rVV10": [1.61, -0.5, -0.88, -1.26], "optB88-vdW": [1.05, -1.06, -1.45, -1.83], "RPBE": [0.81, -1.3, -1.69, -2.06]}, "agreement": "The functionals agree on the sign at 300 °C, where they differ by up to 0.81 eV, or 59% of its mean size.", "by_other_methods": {"about": "Enthalpy at 298 K, partly from measurement. The gases and the solid's free atoms are in each method, in Gaussians, with rev-vdW-DF2's vibrations. The atoms condense by their elements' measured enthalpies of sublimation (CRC Handbook, 2000), and a compound forms from its elements in rev-vdW-DF2. It has no spin–orbit coupling, whose lowering of a heavy atom would put deposition further downhill. No rate or simulation uses it. Against the tabulated enthalpies of 12 reductions of gaseous halides and oxides by H₂, the mean absolute error was 0.46 eV (20% of the mean size) in ωB97M-V, 0.55 (23%) in ωB97M(2) and 0.35 (15%) in CCSD(T). So ωB97M-V missed our pass mark (0.5 eV and 15%). On the 26 reactions by which the slabs' methods were checked, the mean absolute error was 0.72 eV (21% of the mean size) in ωB97M-V, 0.85 (25%) in ωB97M(2) and 0.32 (9.4%) in CCSD(T). On the 3 that burn ligands, the mean absolute error was 1.68 eV (2.7% of the mean size) in ωB97M-V, 1.68 (2.7%) in ωB97M(2) and 0.32 (2.1%) in CCSD(T) (on the 1 that gave a value). No scored case had Rh or Ir.", "enthalpy_at_25_°C_eV": {"ωB97M-V": 0.45, "ωB97M(2)": 0.94}}}, "doses": [{"dose": "[RhCl(PF3)2]2", "sum": "1/2 [RhCl(PF3)2]2(g) → Rh(s) + 2 PF3(g) + Cl*", "steps": [{"step": "[RhCl(PF3)2]2(g) → 2 RhCl(PF3)2*", "times": "1/2", "rev-vdW-DF2": [-5.56, 0.0, 3.5, 3.5, 3.4], "r²SCAN+rVV10": [-6.58, 0.0, 3.5, 3.5, 3.4], "optB88-vdW": [-5.61, 0.0, 3.5, 3.5, 3.4], "RPBE": [-2.56, 0.0, 3.5, 2.3, 0.3]}, {"step": "RhCl(PF3)2* → RhCl(PF3)* + PF3*", "rev-vdW-DF2": [-0.25, 0.05, 11.5, 11.6, 11.6], "r²SCAN+rVV10": [-0.18, 0.07, 11.3, 11.4, 11.5], "optB88-vdW": [-0.24, 0.05, 11.4, 11.5, 11.6], "RPBE": [-0.47, 0.07, 11.2, 11.3, 11.4], "bonds_at_the_saddle": "Rh–P 3.25 Å", "log10_prefactor": 12.0}, {"step": "RhCl(PF3)* → RhCl* + PF3*", "rev-vdW-DF2": [-0.11, 0.12, 11.2, 11.4, 11.5], "r²SCAN+rVV10": [-0.1, 0.0, 12.4, 12.4, 12.4], "optB88-vdW": [-0.12, 0.14, 11.0, 11.2, 11.4], "RPBE": [-0.28, 0.34, 8.9, 9.5, 9.9], "bonds_at_the_saddle": "Rh–F 2.54 Å", "log10_prefactor": 12.5}, {"step": "PF3* → PF3(g)", "times": "2", "rev-vdW-DF2": [1.85, 1.85, -2.3, 0.9, 3.2], "r²SCAN+rVV10": [2.31, 2.31, -7.2, -3.1, -0.3], "optB88-vdW": [1.85, 1.85, -2.3, 0.9, 3.1], "RPBE": [1.27, 1.27, 3.9, 6.1, 7.5], "log10_prefactor": 17.2}, {"step": "RhCl* → Rh* + Cl*", "rev-vdW-DF2": [-0.23, 0.17, 10.5, 10.8, 11.0], "r²SCAN+rVV10": [-0.38, 0.08, 11.5, 11.7, 11.7], "optB88-vdW": [-0.2, 0.17, 10.5, 10.8, 11.0], "RPBE": [0.12, 0.41, 8.0, 8.7, 9.3], "bonds_at_the_saddle": "Rh–Cl 2.54 Å", "log10_prefactor": 12.3}, {"step": "Rh* → Rh(s)", "reaction_energy_eV": {"rev-vdW-DF2": -0.83, "r²SCAN+rVV10": -0.84, "optB88-vdW": -0.76, "RPBE": -0.67}}]}, {"dose": "N2H4", "sum": "1/4 N2H4(g) + Cl* → 1/4 N2(g) + HCl(g)", "steps": [{"step": "N2H4(g) → N2H4*", "times": "1/4", "rev-vdW-DF2": [-1.68, 0.0, 5.2, 5.1, 5.1], "r²SCAN+rVV10": [-1.89, 0.0, 5.2, 5.1, 5.1], "optB88-vdW": [-1.65, 0.0, 5.2, 5.1, 5.1], "RPBE": [-0.76, 0.0, 5.2, 5.1, 5.1]}, {"step": "N2H4* → NH2NH* + H*", "times": "1/4", "rev-vdW-DF2": [-0.39, 0.78, 6.8, 7.9, 8.7], "r²SCAN+rVV10": [-0.5, 0.8, 6.6, 7.7, 8.5], "optB88-vdW": [-0.36, 0.82, 6.4, 7.5, 8.4], "RPBE": [-0.23, 0.87, 5.8, 7.1, 8.0], "bonds_at_the_saddle": "N–H 1.52 Å", "log10_prefactor": 14.7}, {"step": "NH2NH* → NHNH* + H*", "times": "1/4", "rev-vdW-DF2": [-0.76, 0.62, 8.0, 8.9, 9.5], "r²SCAN+rVV10": [-0.84, 0.62, 8.0, 8.9, 9.5], "optB88-vdW": [-0.71, 0.68, 7.4, 8.4, 9.1], "RPBE": [-0.63, 0.73, 6.8, 7.9, 8.7], "bonds_at_the_saddle": "N–H 1.39 Å", "log10_prefactor": 14.3}, {"step": "NHNH* → NHN* + H*", "times": "1/4", "rev-vdW-DF2": [0.11, 1.14, 3.0, 4.9, 6.2], "r²SCAN+rVV10": [0.07, 1.18, 2.5, 4.5, 5.8], "optB88-vdW": [0.13, 1.18, 2.6, 4.5, 5.9], "RPBE": [0.11, 1.14, 3.0, 4.8, 6.2], "bonds_at_the_saddle": "N–H 1.49 Å", "log10_prefactor": 14.9}, {"step": "NHN* → N2* + H*", "times": "1/4", "rev-vdW-DF2": [-0.32, 0.83, 6.1, 7.4, 8.4], "r²SCAN+rVV10": [-0.41, 0.84, 6.0, 7.3, 8.3], "optB88-vdW": [-0.32, 0.85, 5.9, 7.2, 8.2], "RPBE": [-0.29, 0.86, 5.8, 7.2, 8.1], "bonds_at_the_saddle": "N–H 1.43 Å", "log10_prefactor": 14.7}, {"step": "N2* → N2(g)", "times": "1/4", "rev-vdW-DF2": [0.74, 0.74, 9.1, 10.4, 11.3], "r²SCAN+rVV10": [0.94, 0.94, 7.0, 8.6, 9.8], "optB88-vdW": [0.65, 0.65, 10.1, 11.2, 12.0], "RPBE": [-0.09, 0.0, 13.0, 13.1, 13.1], "log10_prefactor": 16.9}, {"step": "Cl* + H* → HCl(g)", "note": "No minimum was found for HCl*, whose pieces stand for it.", "rev-vdW-DF2": [2.08, 2.08, -6.7, -2.9, -0.2], "r²SCAN+rVV10": [2.45, 2.45, -10.7, -6.2, -3.0], "optB88-vdW": [2.03, 2.03, -6.2, -2.5, 0.1], "RPBE": [1.33, 1.33, 1.3, 3.7, 5.4], "log10_prefactor": 15.4}]}]}, "competing_reactions": {"fastest_steps_of_each_reactant_and_ligand": {"RhCl(PF3)2*": [{"step": "RhCl(PF3)2* → Rh(PF3)2* + Cl*, with no saddle by assumption", "note": "Many starts of RhCl(PF3)2* fell apart as they relaxed on the learned potential PET-MAD, so the simulation lets it split and rejoin with no saddle, beside any path that has one. DFT didn't test that.", "reaction_energy_eV": {"rev-vdW-DF2": -0.36, "r²SCAN+rVV10": -0.57, "optB88-vdW": -0.26, "RPBE": 0.02}}, {"step": "RhCl(PF3)2* → RhCl(PF3)* + PF3*", "values": "as above"}, {"step": "RhCl(PF3)2* → Rh(PF3)2* + Cl*", "rev-vdW-DF2": [-0.36, 0.21, 9.9, 10.2, 10.5], "r²SCAN+rVV10": [-0.57, 0.23, 9.7, 10.1, 10.4], "optB88-vdW": [-0.26, 0.22, 9.7, 10.1, 10.4], "RPBE": [0.02, 0.21, 9.9, 10.3, 10.5], "bonds_at_the_saddle": "Rh–Cl 3.23 Å", "log10_prefactor": 12.1}, {"step": "RhCl(PF3)2* → RhCl(PF3)2(g)", "rev-vdW-DF2": [3.95, 3.95, -24.0, -16.8, -11.8], "r²SCAN+rVV10": [4.56, 4.56, -30.5, -22.2, -16.4], "optB88-vdW": [4.0, 4.0, -24.5, -17.3, -12.2], "RPBE": [2.1, 2.1, -4.3, -0.6, 2.0], "log10_prefactor": 17.9}], "N2H4*": [{"step": "N2H4* → 2 NH2*", "rev-vdW-DF2": [-1.85, 0.42, 9.9, 10.6, 11.0], "r²SCAN+rVV10": [-2.01, 0.52, 8.8, 9.7, 10.3], "optB88-vdW": [-1.88, 0.37, 10.5, 11.0, 11.4], "RPBE": [-1.78, 0.36, 10.5, 11.0, 11.4], "bonds_at_the_saddle": "N–N 1.99 Å", "log10_prefactor": 14.2}, {"step": "N2H4* → NH2NH* + H*", "values": "as above"}, {"step": "N2H4* → N2H4(g)", "rev-vdW-DF2": [1.68, 1.68, 0.0, 3.0, 5.0], "r²SCAN+rVV10": [1.89, 1.89, -2.2, 1.1, 3.4], "optB88-vdW": [1.65, 1.65, 0.3, 3.2, 5.2], "RPBE": [0.76, 0.76, 9.9, 11.1, 11.9], "log10_prefactor": 17.7}], "PF3*": [{"step": "PF3* → PF2* + F*", "rev-vdW-DF2": [0.05, 0.91, 3.4, 5.0, 6.2], "r²SCAN+rVV10": [-0.06, 0.97, 2.8, 4.5, 5.8], "optB88-vdW": [0.11, 0.93, 3.2, 4.9, 6.1], "RPBE": [0.24, 1.09, 1.5, 3.4, 4.8], "bonds_at_the_saddle": "F–P 2.28 Å", "log10_prefactor": 13.1}, {"step": "PF3* → PF3(g)", "values": "as above"}]}, "the_precursor_alone": {"about": "One dose and purge of the precursor on the clean face at 400 °C, in rev-vdW-DF2's simulation.", "gases_given_off_less_taken_up_per_nm2": {"PF3(g)": 17, "[RhCl(PF3)2]2(g)": -2.9, "RhCl(PF3)2(g)": -2.8, "Cl2(g)": 0.82}, "left_on_each_nm2": {"Cl*": 6.9}, "doubt": "For its gases to leave at 400 °C, the model's crowding has to weaken their binding: Cl2's by at least 2.6 eV. On a real face they may stay, or react in another way.", "one_of_its_routes": "[RhCl(PF3)2]2(g) → 2 Rh(s) + 4 PF3(g) + 2 Cl*", "steps": [{"step": "[RhCl(PF3)2]2(g) → 2 RhCl(PF3)2*", "values": "as above"}, {"step": "RhCl(PF3)2* → RhCl(PF3)* + PF3*", "times": "2", "values": "as above"}, {"step": "RhCl(PF3)* → RhCl* + PF3*", "times": "2", "values": "as above"}, {"step": "PF3* → PF3(g)", "times": "4", "values": "as above"}, {"step": "RhCl* → Rh* + Cl*", "times": "2", "values": "as above"}, {"step": "Rh* → Rh(s)", "times": "2", "values": "as above"}]}, "by_thermodynamics": {"about": "Each reactant's most favourable overall reaction by itself or with the film, whatever its rate, among the calculated solids and this network's gases, by rev-vdW-DF2's free energy at 300 °C.", "[RhCl(PF3)2]2": {"reaction": "[RhCl(PF3)2]2(g) → 2 Rh(s) + 4 PF3(g) + Cl2(g)", "electronic energy, and free energy at 200, 300 and 400 °C with each gas at 1 bar, in eV": {"rev-vdW-DF2": [3.83, 0.48, -0.14, -0.76], "r²SCAN+rVV10": [5.17, 1.83, 1.2, 0.59], "optB88-vdW": [3.93, 0.59, -0.03, -0.65], "RPBE": [3.63, 0.29, -0.34, -0.95]}, "agreement": "The functionals disagree on the sign at 300 °C, where they differ by up to 1.54 eV, or 360% of its mean size."}, "N2H4": {"reaction": "N2H4(g) → 2 H2(g) + N2(g)", "electronic energy, and free energy at 200, 300 and 400 °C with each gas at 1 bar, in eV": {"rev-vdW-DF2": [-0.21, -1.88, -2.13, -2.38], "r²SCAN+rVV10": [-0.06, -1.73, -1.98, -2.23], "optB88-vdW": [-0.34, -2.0, -2.25, -2.51], "RPBE": [-0.4, -2.07, -2.32, -2.57]}, "agreement": "The functionals agree on the sign at 300 °C, where they differ by up to 0.34 eV, or 16% of its mean size."}}, "decomposition_in_the_gas": {"method": "Single points in Gaussian bases in our DFT code, on PBE0-D3(BJ) structures, for the single steps that a search with the learned potential OrbMol-v2 found likeliest. Saddles have transition-state theory's rates, and bonds that break without one a ceiling, from rejoining at every collision. The rates are for 10 Pa of the vapour in 100 Pa of N2, and are forward ones alone, so less is lost where the products rejoin. Surfaces, chains and routes of several steps aren't counted, and can be far faster. Against 5 measured rates of silanes' and aluminium alkyls' eliminations at high pressure, the rates were off by a mean factor of 18.1 in ωB97M-V, 19.8 in PBE0-D3(BJ) and 86.0 in r²SCAN-D4. As free-energy barriers, in ωB97M-V, 8 differences between them of over 0.2 eV (0.68 on average) were 29% off, and 100% had the right sign. So ωB97M-V missed our pass mark (tenfold, with differences under 50% off and 85% right in sign). No transition metal's rate was checked, nor the slowing at low pressure. These rates aren't in the simulation.", "[RhCl(PF3)2]2": {"fastest_at_400_°C": "Rh2Cl2(PF3)4 → Rh2Cl2(PF3)3 + PF3", "log10 of a ceiling on the calculated channels' forward rate per second at 200, 300 and 400 °C": {"ωB97M-V": [-3.0, 1.0, 3.8], "PBE0-D3(BJ)": [-5.1, -0.7, 2.4], "r²SCAN-D4": [-7.0, -2.3, 1.1], "ωB97M(2)": [-5.8, -1.3, 1.9]}, "notes_on_the_results": {"doubts": ["The splitting of Rh2Cl2(PF3)4 isn't counted as decomposition. In ωB97M-V, under 0.1% of the formula units in 10 Pa are single RhCl(PF3)2 at 100 °C, and 0.626% at 400 °C. The total lacks their reactions with each other, and the oligomers' own channels, but for a neutral ligand's loss."]}}, "N2H4": {"fastest_at_400_°C": "N2H4 → 2 NH2", "doubts": ["The total lacks N2H4 → NHNH + H2, which has no rate but may be faster."], "log10 of a ceiling on the calculated channels' forward rate per second at 200, 300 and 400 °C": {"ωB97M-V": [-16.7, -11.6, -8.0], "PBE0-D3(BJ)": [-16.1, -11.1, -7.6], "r²SCAN-D4": [-13.5, -9.0, -5.9], "ωB97M(2)": [-16.8, -11.7, -8.1], "CCSD(T)": [-15.6, -10.7, -7.3]}}}}, "simulated_growth": {"about": "Simulated every 25 °C. Growth is the metal's atoms a nm² in the last cycle, and counts from 0.15. It's unlimited, as in chemical vapour deposition, if it's over 30 or if a dose of the precursor by itself still deposits over a quarter as much after 200 to 1,900 s of it, on the shared steps, which lack any traps or routes that this cycle's add. That deposit may then still be changing, by tenfold or more. What one reactant deposits otherwise is named at about that share, and etching is a net loss of the metal. Such rates assume an endless supply of gas. Self-limited growth needn't be saturated, since the cycle may clear the residues that stop a reactant by itself. A window is where growth is self-limited, the metal's share of the deposit is within 9 at.% of the film's, the precursor doesn't go on depositing with its residues, and no foreign solid is named. One is named only if it's favoured at the end of every dose (in unlimited growth, of the precursor's), among the elements and the incomplete set of compounds, nearly all binary, that were calculated. The face also has to hold over one atom a nm² of each of its foreign elements, even if only in whole ligands, so a solid may be favoured within a window too. Of several, the one that gains most for each of its atoms is named, though another may be more stable. All four functionals put every checked deposition from a halide, a carbonyl or RuO4 too far uphill, by about half of its enthalpy's mean size, so a lack of growth, or etching, may be false even where they agree.", "rev-vdW-DF2": {"outcomes": {"50 to 325 °C": "self-limited growth", "350 to 650 °C": "unlimited growth, with solid Rh2P favoured"}, "°C": [100, 150, 200, 250, 300, 350, 400], "Rh in a cycle": [0.65, 0.87, 1.7, 2.5, 1.5, 0.93, 0.97], "Rh from the precursor alone": [0, 0, 0, 0, 0.012, 0.27, 1.6], "still_changing_in_the_last_cycle": "250 to 325 °C"}, "r²SCAN+rVV10": {"outcomes": {"50 to 400 °C": "self-limited growth", "425 to 650 °C": "unlimited growth, with solid Rh2P favoured"}, "°C": [100, 150, 200, 250, 300, 350, 400], "Rh in a cycle": [13, 4.0, 2.6, 3.1, 3.5, 1.7, 1.0], "Rh from the precursor alone": [0, 0, 0, 0, 0, 0, 0.098], "still_changing_in_the_last_cycle": "300 to 375 °C"}, "optB88-vdW": {"outcomes": {"50 to 350 °C": "self-limited growth", "375 to 650 °C": "unlimited growth, with solid Rh2P favoured"}, "°C": [100, 150, 200, 250, 300, 350, 400], "Rh in a cycle": [0.2, 0.75, 0.65, 1.8, 1.5, 0.89, 0.91], "Rh from the precursor alone": [0, 0, 0, 0, 0.015, 0.14, 1.4], "still_changing_in_the_last_cycle": "275 to 350 °C"}, "RPBE": {"outcomes": {"50 to 125 °C": "no growth of Rh", "150 to 350 °C": "self-limited growth", "375 to 650 °C": "unlimited growth"}, "°C": [100, 150, 200, 250, 300, 350, 400], "Rh in a cycle": [0.021, 0.5, 3.6, 5.5, 6.4, 7.2, 12], "Rh from the precursor alone": [0, 0, 0, 0.009, 0.11, 0.98, 6.2], "earlier_cycles_that_did_grow_where_the_last_doesn't,_if_ten_or_more": {"100 °C": 18}, "at_125_°C_where_the_cycles_give_no_growth": {"left_on_each_nm2": {"N*": 6.8, "Cl*": 6.8, "NH*": 0.061}, "most_limiting_step": "2 N* → N2*, in the dose and purge of N2H4. Its barrier on the bare face is 1.66 eV. Made ten times faster both ways, it raises the growth a few cycles later from 0.11 to 0.33, the most of 12 tried that pile up no residue. Over the last 20 of 200 more cycles the mean growth is 0.33 with that haste, and 0.11 without."}}, "rev-vdW-DF2, if every adsorbate crowds every other": {"50 to 100 °C": "no growth of Rh", "125 to 375 °C": "self-limited growth", "400 °C": "unlimited growth", "425 to 650 °C": "unlimited growth, with solid Rh2P favoured"}, "rev-vdW-DF2, if a metal atom can join or leave the film with one halogen, as at a kink": {"50 to 325 °C": "self-limited growth", "350 to 650 °C": "unlimited growth, with solid Rh2P favoured"}}, "one_simulated_cycle": {"about": "Cycle 100 of rev-vdW-DF2's simulation at 200 °C, on each nm². Only the largest amounts are given.", "doses": [{"dose": "[RhCl(PF3)2]2", "gases_given_off_less_taken_up": {"PF3(g)": 3.5, "[RhCl(PF3)2]2(g)": -0.84, "RhCl(PF3)2(g)": -0.055}, "left_after_its_purge": {"Cl*": 6.9, "N*": 6.6}}, {"dose": "N2H4", "gases_given_off_less_taken_up": {"H2(g)": 12000, "N2H4(g)": -5900, "N2(g)": 5900, "HCl(g)": 1.7, "NH3(g)": 1.2}, "left_after_its_purge": {"N*": 6.6, "Cl*": 5.2}}]}, "simulated_window_up_to_400_°C": {"rev-vdW-DF2": "50 to 325 °C", "r²SCAN+rVV10": "50 to 400 °C", "optB88-vdW": "50 to 350 °C", "RPBE": "150 to 350 °C", "agreement": "All have one, and share 150 to 325 °C.", "rev-vdW-DF2, if every adsorbate crowds every other": "125 to 375 °C", "rev-vdW-DF2, if the steps whose tops weren't found have no barrier": "50 to 325 °C", "rev-vdW-DF2, if a metal atom can join or leave the film with one halogen, as at a kink": "50 to 325 °C"}}